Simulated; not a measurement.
{"formula": "Ce3CoAlS7", "space_group": "P6_3", "property": "band gap", "method": {"name": "HSE06, without phonons or spin–orbit coupling", "program": "dft", "known_error": "In our tests on 44 magnetic insulators of 3d metals, HSE06 missed the measured gap, mostly an edge of absorption, by 0.7 eV on average, and was usually too wide."}, "notes": ["The least direct gap is taken within one spin.", "HSE06's band edges were sought on its k-mesh, at points where the ground state's bands lie at or near their edges, and where its own levels pointed to a narrower gap. So a place that symmetry doesn't fix is usually taken from those bands, and is only rough.", "HSE06 can open a false gap in a magnetic chalcogenide, pnictide or intermetallic compound of V, Cr, Fe, Co or Ni that is really a metal, or make a real gap far too wide: in one of our tests three times the measured one.", "Coordinates of k are in the reciprocal axes of the conventional cell.", "The remaining notes are on the crystal's structure and ground state.", "r²SCAN leaves the 4f electron of trivalent Ce at the Fermi level, which can make an insulator a metal. A partly filled 4f shell has several states in r²SCAN, and a calculation can end in one that is up to 0.1 eV per atom above the lowest.", "Without a U, r²SCAN can turn an insulating sulfide or selenide with moments into a metal, as r²SCAN did GaV₄S₈ in our tests, though most such metals had no gap in HSE06 either.", "r²SCAN can give a metal moments that are too large, or that the real one lacks, and can choose the wrong order."], "caution": "The crystal's structure or ground state is in some doubt; see the notes after the results.", "structure": {"cell": {"a": 9.958, "c": 6.104}, "sites": [["Ce", "6c", 0.1437, 0.3712, 0], ["Co", "2a", 0, 0, 0.3126], ["Al", "2b", "1/3", "2/3", 0.4259], ["S", "2b", "1/3", "2/3", 0.7898], ["S", "6c", 0.0928, 0.2307, 0.5744], ["S", "6c", 0.0967, 0.5756, 0.2786]], "relaxed_in": "r²SCAN", "starting_structure": "a calculated one from the Open Quantum Materials Database"}, "values": {"band_gap_eV": 1.8, "gap_type": "between opposite spins", "valence_top_at": "near k = (0, 0, 0.2)", "conduction_bottom_at": "K", "least_direct_gap_eV": 1.97, "least_direct_gap_at": "Γ"}, "ground_state": {"method": "r²SCAN", "program": "dft", "energy_above_hull_meV_per_atom": 0, "band_gap_eV": 0.0, "magnetic_order": "ferromagnetic", "kind_of_order_is_decided_in_this_method": false}, "notes_on_the_results": {"notes": ["The valence top is in the majority spin, and the conduction bottom in the other.", "The structure was relaxed as a metal's, since r²SCAN leaves it no gap.", "The remaining notes are on the crystal's structure and ground state.", "The magnetic order is undecided, since the lowest states are too close to rank with confidence."]}, "run_times": {"this_property": ["HSE06 single point with band energies (24 atoms, 45 k-points, bands at 6 k-points, spin-polarised): 90 min on 32 vCPUs (AMD EPYC)."]}}